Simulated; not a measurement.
{"formula": "RbHg2Br5", "space_group": "P2_1/m", "property": "electric field gradients and quadrupole couplings", "method": {"name": "r²SCAN+rVV10", "program": "dft", "known_error": "These runs use's own PAW data, which differ from the ground state's."}, "notes": ["The gradients are for atoms at rest. Vzz is the tensor's principal value of largest size. A coupling is the size of eQVzz/h, for the isotope's tabulated quadrupole moment Q (Stone, IAEA, INDC(NDS)-0833, 2021). A site's number counts its element's sites in the structure's order.", "Spin–orbit coupling is left out, which can move the gradients at and beside Hg. In our tests it moved some heavy elements' by next to nothing, and Bi's in Bi₂Se₃ by over half.", "The remaining notes are on the crystal's structure and ground state.", "The gap of a halide in r²SCAN+rVV10 is typically 25 to 35% too narrow, by our tests."], "caution": "Some of these results are doubtful; see the notes after them.", "values": {"sites": {"Rb": {"Vzz_1e21_V_per_m2": 2.09, "asymmetry": 0.08, "isotope": "87Rb", "quadrupole_coupling_size_MHz": 6.75, "highest_NQR_line_MHz": 3.38}, "Hg1": {"Vzz_1e21_V_per_m2": -50.7, "asymmetry": 0.17, "Vzz_axis": "towards a neighbouring Br", "isotope": "201Hg", "quadrupole_coupling_size_MHz": 475, "highest_NQR_line_MHz": 238}, "Hg2": {"Vzz_1e21_V_per_m2": -31.4, "asymmetry": 0.88, "Vzz_axis": "towards a neighbouring Br", "isotope": "201Hg", "quadrupole_coupling_size_MHz": 294, "highest_NQR_line_MHz": 165}, "Br1": {"Vzz_1e21_V_per_m2": 50.4, "asymmetry": 0.07, "isotope": "79Br", "quadrupole_coupling_size_MHz": 376, "highest_NQR_line_MHz": 188}, "Br2": {"Vzz_1e21_V_per_m2": 12.9, "asymmetry": 0.91, "isotope": "79Br", "quadrupole_coupling_size_MHz": 96.6, "highest_NQR_line_MHz": 54.6}, "Br3": {"Vzz_1e21_V_per_m2": 30.3, "asymmetry": 0.36, "isotope": "79Br", "quadrupole_coupling_size_MHz": 226, "highest_NQR_line_MHz": 115}, "Br4": {"Vzz_1e21_V_per_m2": 49.2, "asymmetry": 0.04, "isotope": "79Br", "quadrupole_coupling_size_MHz": 367, "highest_NQR_line_MHz": 184}, "Br5": {"Vzz_1e21_V_per_m2": 44.0, "asymmetry": 0.01, "isotope": "79Br", "quadrupole_coupling_size_MHz": 329, "highest_NQR_line_MHz": 164}}}, "structure": {"cell": {"a": 8.344, "b": 6.149, "c": 10.754, "beta": 105.02}, "sites": [["Rb", "2e", 0.0502, 0.25, 0.2585], ["Hg", "2e", 0.5393, 0.25, 0.8725], ["Hg", "2e", 0.6354, 0.25, 0.4329], ["Br", "2e", 0.2422, 0.25, 0.8651], ["Br", "2e", 0.3946, 0.25, 0.5619], ["Br", "2e", 0.465, 0.25, 0.1974], ["Br", "2e", 0.8439, 0.25, 0.9144], ["Br", "2e", 0.927, 0.25, 0.5714]], "relaxed_in": "r²SCAN+rVV10", "starting_structure": "a calculated one from the Open Quantum Materials Database"}, "ground_state": {"method": "r²SCAN+rVV10", "program": "dft", "energy_above_hull_meV_per_atom": 15, "magnetic_order": "none"}, "notes_on_the_results": {"notes": ["We haven't compared a gradient at Hg1 and Hg2 with measurement, so the known error doesn't cover it.", "Where the asymmetry is near 1, Vzz's sign and axis say little."]}, "run_times": {"this_property": ["r²SCAN+rVV10 single point with electric field gradients (16 atoms, 72 k-points): 34 s on 4 vCPUs (Intel Xeon)."]}}